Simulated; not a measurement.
{"formula": "CaSiO3", "space_group": "Pm-3m", "property": "electric field gradients and quadrupole couplings", "method": {"name": "r²SCAN", "program": "dft", "known_error": "In our tests on 74 crystals, 83 quadrupole couplings of various elements lay typically 10% from the measured ones, and within 25% four times in five, though small ones can be far off."}, "notes": ["The gradients are for atoms at rest. Vzz is the tensor's principal value of largest size. A coupling is the size of eQVzz/h, for the isotope's tabulated quadrupole moment Q (Stone, IAEA, INDC(NDS)-0833, 2021).", "The remaining notes are on the crystal's structure and ground state.", "The gap in r²SCAN is typically 20 to 30% too narrow, by our tests."], "caution": "The crystal's structure or ground state is in some doubt; see the notes after the results.", "values": {"sites": {"Ca": {"Vzz_1e21_V_per_m2": 0.0}, "Si": {"Vzz_1e21_V_per_m2": 0.0}, "O": {"Vzz_1e21_V_per_m2": 9.92, "asymmetry": 0.0, "Vzz_axis": "along ⟨100⟩ (towards a neighbouring Si)", "isotope": "17O", "quadrupole_coupling_size_MHz": 6.14, "highest_NQR_line_MHz": 1.84}}}, "structure": {"cell": {"a": 3.571}, "sites": [["Ca", "1a", 0, 0, 0], ["Si", "1b", 0.5, 0.5, 0.5], ["O", "3c", 0, 0.5, 0.5]], "relaxed_in": "r²SCAN", "starting_structure": "a calculated one from the Materials Project"}, "ground_state": {"method": "r²SCAN", "program": "dft", "energy_above_hull_meV_per_atom": 195, "magnetic_order": "none"}, "notes_on_the_results": {"notes": ["Among the atoms of O, Vzz lies along 3 different directions.", "By Löwdin's projections, O's p orbital along the axis of Vzz holds 1.56 electrons, and the two across it 1.79 each on average. These counts move charge from anions to cations, so they compare only between sites with like neighbours, and to about 0.03 electron. In our tests such counts followed large changes of a gradient, but not always those of about 10%.", "The remaining notes are on the crystal's structure and ground state.", "The crystal lies 195 meV per atom above another structure of this formula, a measured one (COD 9005777) in space group P-1."]}, "run_times": {"this_property": ["r²SCAN single point with electric field gradients (5 atoms, 864 k-points): 2 s on 4 vCPUs (AMD EPYC).", "r²SCAN single point (5 atoms, 864 k-points): 3 s on 4 vCPUs (AMD EPYC).", "Together these used 20 vCPU-seconds."]}}